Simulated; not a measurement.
{"formula": "Ag2F3", "space_group": "C2/c", "property": "effective masses", "method": {"name": "r²SCAN without spin–orbit coupling or phonons, as the bare bands' conductivity masses, averaged over each edge's carriers at 300 K", "program": "The DFT code and BoltzTraP2 26.3.1", "known_error": "We have no test on magnets or on bands as narrow as its holes', whose masses depend strongly on the functional, and whose real carriers often hop as small polarons."}, "notes": ["A carrier's mass is the harmonic mean over directions.", "The distance to the next band is the least at one k-point, among the states within 0.1 eV of the edge.", "The moments are held in their order, which a real crystal may have lost at 300 K. Another order, even of nearly the same energy, can halve or double a heavy mass.", "The remaining notes are on the crystal's structure and ground state.", "r²SCAN can choose the wrong magnetic order, or give one to a crystal that really has none."], "caution": "Some of these results are doubtful; see the notes after them.", "structure": {"cell": {"a": 9.517, "b": 6.354, "c": 5.746, "beta": 122.72}, "sites": [["Ag", "4c", 0.25, 0.25, 0], ["Ag", "4e", 0, 0.2426, 0.25], ["F", "4e", 0, 0.8639, 0.25], ["F", "8f", 0.2059, 0.4059, 0.6471]], "relaxed_in": "r²SCAN", "starting_structure": "a calculated one from the Alexandria database"}, "values": {"electron_mass_mₑ": 2.3, "electron_masses_by_direction_mₑ": {"at 11° from the normal to the bc plane": 1.1, "along b": 4.2, "at 11° from c": 7.8}, "electron_density_of_states_mass_mₑ": 5.8, "effective_density_of_conduction_states_at_300_K_per_cm3": 3.5e+20, "distance_to_the_next_conduction_band_of_its_spin_eV": 0.0, "hole_mass_mₑ": 3.3, "hole_masses_by_direction_mₑ": {"at 15° from c": 2.4, "along b": 2.5, "at 15° from the normal to the bc plane": 11}, "hole_density_of_states_mass_mₑ": 3.4, "effective_density_of_valence_states_at_300_K_per_cm3": 1.6e+20, "distance_to_the_next_valence_band_of_its_spin_eV": 0.06}, "ground_state": {"method": "r²SCAN", "program": "dft", "energy_above_hull_meV_per_atom": 18, "magnetic_order": "antiferromagnetic", "kind_of_order_is_decided_in_this_method": false}, "notes_on_the_results": {"notes": ["The gap of these bands, 0.60 eV, is well under HSE06's, 2.26, so their edges may be other states than the real ones, or have other shapes.", "The magnetic cell is twice as large as the crystal's primitive cell. That folds the bands, so the next band can be the same one, brought from another wavevector.", "The remaining notes are on the crystal's structure and ground state.", "The crystal's relaxation began in space group R-3 with 10 atoms in the primitive cell, and didn't keep that symmetry.", "The magnetic order is undecided, since the states that were compared may fill their orbitals differently.", "Against the structure on which the magnetic orders were first compared, the lowest one's relaxation strains the crystal by up to 4.7% and shifts atoms by up to 0.25 Å.", "Without a U, the gap in r²SCAN of a compound with moments on an open d shell can be several times too narrow."]}, "run_times": {"this_property": ["r²SCAN single point with band energies, 5 runs (20 atoms, 320 k-points, spin-polarised): from 63 s (bands at 91 k-points) to 1.9 min (bands at 320 k-points) on 16 vCPUs (AMD EPYC), summing to 7.9 min.", "BoltzTraP2, band interpolation and Boltzmann transport (20 atoms, 24 bands, 608 irreducible k-points): 16 s on 4 vCPUs (AMD EPYC).", "Together these used 2.1 vCPU-hours."]}}